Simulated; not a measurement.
{"formula": "EuYPd2", "space_group": "Amm2", "property": "plasma frequency and Fermi velocity", "method": {"name": "r²SCAN", "program": "The DFT code and BoltzTraP2 26.3.1", "known_error": "In our tests on 28 metals, its plasma frequencies missed the measured ones by 13% in the median and were mostly too high, most of all in the magnets Fe and FeSn, at 1.7 and 2.6 times the measured."}, "notes": ["BoltzTraP2 interpolated the bands from 457 irreducible k-points. The sums over the Fermi surface are at 300 K, without spin–orbit coupling. The plasma frequency is Drude's, unscreened. All electrons are taken to have one mean free path λ, which isn't calculated. Correlations that make electrons heavier are left out.", "These are the figures of the magnetic order that is given, and can change much with that order.", "The remaining notes are on the crystal's structure and ground state.", "r²SCAN puts Eu's filled 4f levels too high, which narrows the gap of a compound of divalent Eu or closes it, and its volume can be 5% too small. It also binds trivalent Eu too weakly, by about 0.6 eV for each Eu atom beyond its usual error, in our test against measurement.", "r²SCAN can choose the wrong magnetic order in a metal."], "caution": "The crystal's structure or ground state is in some doubt; see the notes after the results.", "values": {"plasma_frequency_eV": 3.28, "rms_fermi_velocity_1e5_m_per_s": 3.83, "resistivity_times_mean_free_path_1e-16_ohm_m2": 18.8, "lowest_plasma_frequency_eV": 2.97, "highest_plasma_frequency_eV": 3.45, "resistivity_times_mean_free_path_along_best_axis_1e-16_ohm_m2": 16.0, "resistivity_times_mean_free_path_along_worst_axis_1e-16_ohm_m2": 21.9}, "structure": {"cell": {"a": 4.441, "b": 3.876, "c": 10.91}, "sites": [["Eu", "2a", 0, 0, 0], ["Y", "2b", 0.5, 0, 0.276], ["Pd", "2a", 0, 0, 0.7254], ["Pd", "2b", 0.5, 0, 0.5607]], "relaxed_in": "r²SCAN", "starting_structure": "a calculated one from the Open Quantum Materials Database"}, "ground_state": {"method": "r²SCAN", "program": "dft", "energy_above_hull_meV_per_atom": 26, "magnetic_order": "antiferromagnetic", "kind_of_order_is_decided_in_this_method": false}, "notes_on_the_results": {"notes": ["The plasma frequency is 3.45 eV along a, 3.39 along b and 2.97 along c, with a root mean square of 3.28. On their own k-mesh, these sums have 0.66 states per eV and atom at the Fermi level.", "The resistivity times λ is 16.0 × 10⁻¹⁶ Ω m² along a, 19.4 along b and 21.9 along c, with a harmonic mean of 18.8.", "The remaining notes are on the crystal's structure and ground state.", "Another structure of this formula, one from Alexandria in space group P4/mmm, lies 8 meV per atom below the crystal.", "The magnetic order is undecided, since the lowest states are too close to rank with confidence."]}, "run_times": {"this_property": ["r²SCAN single point with band energies, 5 runs (8 atoms, 1,080 k-points, spin-polarised): from 58 s (bands at 78 k-points) to 2.3 min (bands at 457 k-points) on 16 vCPUs (Intel Xeon), summing to 8.5 min.", "BoltzTraP2, band interpolation and Boltzmann transport, 3 runs (8 atoms, 24 bands): from 7 s (78 irreducible k-points) to 10 s (457 irreducible k-points) on 4 vCPUs (AMD EPYC), summing to 25 s.", "Together these used 2.3 vCPU-hours."]}}